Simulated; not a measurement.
{"formula": "C11H8Cl2CuN2O", "space_group": "P-1", "property": "magnetic ground state among collinear orders", "method": {"name": "r²SCAN+rVV10", "program": "dft", "known_error": "On insulators without a U in our tests, it told rightly whether a magnet has a net moment or is an antiferromagnet in 124 of 135, missed measured ordered moments by 0.4 μB on average, and gave an order to 9 of 22 that really have none. Its competing phases and elements may have used any of our builds. Put on one zero, their energies agreed within 0.13 meV per atom in nine of ten, but about one magnetic run in fifty ended in another state."}, "notes": ["The moments are spins alone, and a site's is that within a sphere whose radius is about 0.4 of its atom's shortest bond.", "A label such as N1 counts that element's sites, in the structure's order.", "r²SCAN binds monovalent Cu in halides too weakly against divalent Cu and the metal, by 0.3 to 0.5 eV for each Cu atom in our tests against measurement. So it makes the real CuCl, CuBr and CuI unstable, and halides with less Cu too stable.", "Without a U, the gap in r²SCAN+rVV10 of a compound with moments on an open d shell can be several times too narrow."], "caution": "Some of these results are doubtful; see the notes after them.", "values": {"magnetic_order": "ferromagnetic", "kind_of_order_is_decided_in_this_method": false, "net_moment_μB_per_formula_unit": 1.0, "magnetisation_T": 0.043, "site_moments_μB": {"N1": 0.06, "N2": 0.05, "Cu": 0.6, "Cl1": 0.08, "Cl2": 0.08}, "list_of_orders": [{"order": "spins opposed in none of the Cu–Cu pairs at 3.60 Å, none at 4.02 Å, all at 7.89 Å and all at 8.22 Å", "energy_meV_per_magnetic_atom": -0.5}, {"order": "spins opposed in none of the Cu–Cu pairs at 3.60 Å, all at 4.02 Å, all at 7.89 Å and none at 8.22 Å", "energy_meV_per_magnetic_atom": -0.3}, {"order": "spins opposed in all of the Cu–Cu pairs at 3.60 Å, none at 4.02 Å, none at 7.89 Å and all at 8.22 Å", "energy_meV_per_magnetic_atom": -0.3}, {"order": "spins opposed in none of the Cu–Cu pairs at 3.60 Å, none at 4.02 Å, none at 7.89 Å and all at 8.22 Å", "energy_meV_per_magnetic_atom": -0.2}, {"order": "parallel spins", "energy_meV_per_magnetic_atom": 0}]}, "structure": {"cell": {"a": 7.202, "b": 8.453, "c": 9.869, "alpha": 86.02, "beta": 70.46, "gamma": 75.18}, "sites": [["N", "2i", 0.0375, 0.2493, 0.148], ["N", "2i", 0.2283, 0.9642, 0.259], ["H", "2i", 0.0193, 0.4602, 0.6165], ["H", "2i", 0.132, 0.7449, 0.9835], ["H", "2i", 0.2237, 0.731, 0.2156], ["H", "2i", 0.2829, 0.6131, 0.4381], ["H", "2i", 0.289, 0.0939, 0.5514], ["H", "2i", 0.3054, 0.3249, 0.7073], ["H", "2i", 0.3215, 0.8001, 0.6122], ["H", "2i", 0.3676, 0.4754, 0.8921], ["Cu", "2i", 0.2274, 0.0343, 0.0604], ["C", "2i", 0.0496, 0.5179, 0.6986], ["C", "2i", 0.0687, 0.3272, 0.2497], ["C", "2i", 0.1145, 0.6781, 0.9012], ["C", "2i", 0.2102, 0.4444, 0.7477], ["C", "2i", 0.2167, 0.2444, 0.3245], ["C", "2i", 0.2444, 0.5269, 0.85], ["C", "2i", 0.2466, 0.0643, 0.3509], ["C", "2i", 0.2395, 0.8069, 0.2929], ["C", "2i", 0.2786, 0.0085, 0.4792], ["C", "2i", 0.2725, 0.7423, 0.4183], ["C", "2i", 0.2936, 0.8449, 0.5133], ["O", "2i", 0.2817, 0.3261, 0.3866], ["Cl", "2i", 0.1752, 0.0712, 0.8451], ["Cl", "2i", 0.4818, 0.8023, 0.9702]], "relaxed_in": "r²SCAN+rVV10", "starting_structure": "a measured one from the Crystallography Open Database"}, "ground_state": {"method": "r²SCAN+rVV10", "program": "dft", "energy_above_hull_meV_per_atom": 278}, "notes_on_the_results": {"notes": ["By their coarse meshes of k-points, the list's energies can be several meV off.", "The lowest orders that were compared lie within 1 meV per magnetic atom of each other, so in this method the crystal would order only below about 10 K, if at all, unless other pairs of spins couple more strongly.", "Its volume ends 5% smaller than in the measured structure from which it began. The calculation leaves out thermal and zero-point expansion.", "The magnetic order is undecided, since the lowest states are too close to rank with confidence. One of them has opposed spins and no net moment, and the values are for another.", "No state is clearly lower than this one, of those found from 17 collinear starts. The list's distances and energies, per Cu, are from rougher runs with fewer k-points, on the structure relaxed from parallel spins. With the full k-points, and relaxed only where that promised a gain, the best other state lies 0.2 meV per Cu lower. That is so slight that parallel spins are shown by convention. The gap depends on the order: in r²SCAN+rVV10 and on the same k-points, another state, with opposed spins and no net moment, has a gap that is 0.08 eV wider. The list leaves out further states, from −0.2 up."]}}